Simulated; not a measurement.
{"formula": "Ni3Pt4Al", "space_group": "I4/mmm", "property": "Bader charges", "method": {"name": "r²SCAN, with Bader's analysis of the density", "program": "our DFT code", "known_error": "In our tests on over 100 crystals, our DFT code's and VASP's mean charges of an element differed by 0.01 e in the median, and by about 0.3 e at most, in perchlorates, where our DFT code's match a calculation with all the electrons."}, "notes": ["Sites are numbered by element in the order of the structure's list, and are given only where an element's atoms differ by 0.05 e or more.", "A Bader charge is not an oxidation state: in a salt it's usually smaller, and in an alloy it also counts how the atoms share the space.", "Our own script averages the atoms' charges, and gives any maximum of the density on a bond between two like atoms of a non-metal or metalloid to those atoms.", "Electrons between the atoms, as in an electride, count as an atom's unless the density has a maximum there.", "The values leave out spin–orbit coupling.", "The remaining notes are on the crystal's structure and ground state.", "r²SCAN can give a metal moments that are too large, or that the real one lacks, and can choose the wrong order."], "values": {"mean_charges_e": {"Ni": 0.36, "Pt": -0.82, "Al": 2.2}, "charges_of_unlike_sites_e": {"Ni1": 0.23, "Ni2": 0.42}, "mean_basin_volumes_Å3": {"Ni": 10.2, "Pt": 17.9, "Al": 4.7}}, "structure": {"cell": {"a": 3.871, "c": 14.253}, "sites": [["Ni", "2a", 0, 0, 0], ["Ni", "4e", 0, 0, 0.2487], ["Pt", "8g", 0, 0.5, 0.1251], ["Al", "2b", 0, 0, 0.5]], "relaxed_in": "r²SCAN", "starting_structure": "a calculated one from the Alexandria database"}, "ground_state": {"method": "r²SCAN", "program": "our DFT code", "energy_above_hull_meV_per_atom": 6, "magnetic_order": "ferromagnetic"}, "run_times": {"this_property": ["Our DFT code, r²SCAN single point with Bader charges (8 atoms, 800 k-points, spin-polarised): 88 s on 4 vCPUs (AMD EPYC)."]}}